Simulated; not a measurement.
{"formula": "Tl3MoF7", "space_group": "Cm", "property": "effective masses", "method": {"name": "r²SCAN+U without spin–orbit coupling or phonons, as the bare bands' conductivity masses, averaged over each edge's carriers at 300 K", "program": "The DFT code and BoltzTraP2 26.3.1", "known_error": "We have no test on magnets, whose masses depend strongly on the functional and the U."}, "notes": ["A carrier's mass is the harmonic mean over directions.", "The distance to the next band is the least at one k-point, among the states within 0.1 eV of the edge.", "A density-of-states mass is that of one band with both spins which would hold as many carriers.", "Spin–orbit coupling on its heavy atoms can change the masses markedly.", "The moments are held in their order, which a real crystal may have lost at 300 K. Another order, even of nearly the same energy, can halve or double a heavy mass.", "These masses can depend strongly on the U, and with the same U two codes differed by a quarter in one of our tests. Real carriers in such a crystal may hop as small polarons, which are left out.", "Coordinates of k are in the reciprocal axes of the conventional cell.", "The remaining notes are on the crystal's structure and ground state.", "The gap in r²SCAN+U may be too narrow, but a U on Mo or W can also open a gap in a crystal that is really a metal.", "r²SCAN+U can choose the wrong magnetic order, or give one to a crystal that really has none."], "caution": "The crystal's structure or ground state is in some doubt; see the notes after the results.", "structure": {"cell": {"a": 8.943, "b": 8.338, "c": 6.918, "beta": 127.79}, "sites": [["Tl", "2a", 0, 0, 0], ["Tl", "4b", 0.0115, 0.2661, 0.5783], ["Mo", "2a", 0.5547, 0, 0.1303], ["F", "2a", 0.3827, 0, 0.2315], ["F", "2a", 0.7245, 0, 1.0301], ["F", "2a", 0.8006, 0, 0.4823], ["F", "4b", 0.1171, 0.2706, 0.2609], ["F", "4b", 0.3815, 0.1448, 0.8443]], "relaxed_in": "r²SCAN+U (U = 2.7 eV on Mo)", "starting_structure": "a calculated one from the Alexandria database"}, "values": {"electron_mass_mₑ": 1.2, "electron_masses_by_direction_mₑ": {"along b": 0.62, "at 17° from a": 1.5, "at 17° from the normal to the ab plane": 3.0}, "electron_density_of_states_mass_mₑ": 0.97, "effective_density_of_conduction_states_at_300_K_per_cm3": 2.4e+19, "conduction_bottom_at": "zone-boundary point k = (1, 0, −0.5)", "distance_to_the_next_conduction_band_of_its_spin_eV": 1.03, "distance_to_the_conduction_bottom_of_the_other_spin_eV": 0.29, "hole_mass_mₑ": 2.8, "hole_masses_by_direction_mₑ": {"at 10° from c": 1.8, "at 10° from the normal to the bc plane": 3.6, "along b": 4.4}, "hole_density_of_states_mass_mₑ": 1.9, "effective_density_of_valence_states_at_300_K_per_cm3": 6.5e+19, "valence_top_at": "zone-boundary point k = (0, 0, 0.5)", "distance_to_the_next_valence_band_of_its_spin_eV": 0.12, "distance_to_the_valence_top_of_the_other_spin_eV": 1.23}, "ground_state": {"method": "r²SCAN+U", "program": "dft", "energy_above_hull_meV_per_atom": 13, "magnetic_order": "ferromagnetic", "kind_of_order_is_decided_in_this_method": false}, "notes_on_the_results": {"notes": ["The remaining notes are on the crystal's structure and ground state.", "The magnetic order is undecided, since the lowest states are too close to rank with confidence.", "The gap depends on the order: in r²SCAN+U and on the same k-points, another state, with opposed spins and no net moment, has a gap that is 0.22 eV wider."]}, "run_times": {"this_property": ["r²SCAN+U single point with band energies, 5 runs (11 atoms, 180 k-points, spin-polarised): from 20 s (bands at 72 k-points) to 49 s (bands at 320 k-points) on 16 vCPUs (AMD EPYC), summing to 2.8 min.", "BoltzTraP2, band interpolation and Boltzmann transport (11 atoms, 4 bands, 580 irreducible k-points): 6 s on 4 vCPUs (Intel Xeon).", "Together these used 45 vCPU-minutes."]}}